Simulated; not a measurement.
{"formula": "CeMgGa", "space_group": "P-62m", "property": "orbital make-up of the electronic states", "method": {"name": "r²SCAN, with Löwdin's projections of the states", "program": "our DFT code", "known_error": "In our tests on 61 crystals, our DFT code and VASP agreed within 0.05 eV on a centre and 1 point on a share nine times in ten, but another choice of orbitals often changes a share by 10 to 60% of itself, and typically moves a centre by 0.1 eV, or by 0.3 for an early metal's d and 0.7 for a metal's p."}, "notes": ["Our DFT code projects the states on free atoms' orbitals, made orthogonal by Löwdin's method, and our own script averages over energy, so counts and shares are approximate.", "A shell's centre is the mean energy of the middle 80% of its filled states, over all its element's atoms, and its marks are the means around their 10% and 90% points. Its count includes its share of the bonds, so a formally empty shell has one too.", "Energies are from the Fermi level, and states are counted down to −12 eV, or −17 for Ce 5d, Ga 4s and Ga 4p. A shell may have gaps between its marks, so its centre is a mean and needn't be a level. Weight in a distant band can pull a mark far out, and the centre too.", "Densities of states are of both spins, and are converged to about 5%, except beside narrow peaks and in dips. Those at the Fermi level are averaged over about 0.1 eV, so beside a steep edge they take in its tail.", "The rest of the states lies in shells that aren't named, such as most elements' outer s, or in no orbital, as between the atoms. Most metals' empty p shells aren't projected on, so their neighbours' counts and shares take in part of that weight.", "The d shell of Ce is wide enough to take in part of the neighbours' states, so its weight in the filled states and at the Fermi level can be too high.", "These states are calculated without spin–orbit coupling, which would split Ce 4f.", "The remaining notes are on the crystal's structure and ground state.", "r²SCAN leaves the 4f electron of trivalent Ce at the Fermi level, which can make an insulator a metal. A partly filled 4f shell has several states in r²SCAN, and a calculation can end in one that is up to 0.1 eV per atom above the lowest.", "r²SCAN can give a metal moments that are too large, or that the real one lacks, and can choose the wrong order."], "caution": "The crystal's structure or ground state is in some doubt; see the notes after the results.", "structure": {"cell": {"a": 7.489, "c": 4.587}, "sites": [["Ce", "3f", 0.4235, 0, 0], ["Mg", "3g", 0.7583, 0, 0.5], ["Ga", "1a", 0, 0, 0], ["Ga", "2d", "1/3", "2/3", 0.5]], "relaxed_in": "r²SCAN", "starting_structure": "a measured one from the Crystallography Open Database"}, "values": {"filled_shells": {"Ce 5d": {"electrons_per_atom": 2.2, "centre_eV": -1.78, "lower_mark_eV": -5.4, "upper_mark_eV": -0.4}, "Ce 4f": {"electrons_per_atom": 1.2, "centre_eV": -0.3, "lower_mark_eV": -0.9, "upper_mark_eV": -0.2}, "Ga 4s": {"electrons_per_atom": 1.3, "centre_eV": -6.12, "lower_mark_eV": -7.1, "upper_mark_eV": -3.7}, "Ga 4p": {"electrons_per_atom": 2.8, "centre_eV": -1.57, "lower_mark_eV": -3.4, "upper_mark_eV": -0.5}}, "states_at_the_fermi_level_per_eV_per_atom": 0.14, "mean_states_per_eV_per_atom_in_ranges_from_the_fermi_level": {"−1.5 to 0 eV": 0.96, "−0.3 to 0 eV": 1.07, "0 to 0.3 eV": 0.38, "0 to 1.5 eV": 1.68}, "shares_at_the_fermi_level_percent": {"Ce 5d": 39, "Ga 4p": 27, "Ce 4f": 26, "the rest": 7}, "states_at_the_fermi_level_per_eV_per_atom_of_its_element": {"Ce 5d": 0.17, "Ce 4f": 0.11, "Ga 4s": 0.001, "Ga 4p": 0.12}}, "ground_state": {"method": "r²SCAN", "program": "our DFT code", "energy_above_hull_meV_per_atom": 0, "magnetic_order": "antiferromagnetic", "kind_of_order_is_decided_in_this_method": false}, "notes_on_the_results": {"notes": ["Within 1.5 eV of the Fermi level the density of states, per eV and atom and averaged over about 0.1 eV, is highest (4.56) at the upper end of that range. Within 1.5 eV of the Fermi level it is lowest (0.14) at the Fermi level.", "The remaining notes are on the crystal's structure and ground state.", "The magnetic order is undecided, since the states that were compared may fill their orbitals differently."]}, "run_times": {"this_property": ["Our DFT code, r²SCAN single point with density of states (18 atoms, 144 k-points, 700-point k-mesh for the density of states, spin-polarised): 94 s on 16 vCPUs (AMD EPYC)."]}}